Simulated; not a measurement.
{"formula": "AlTi4N3", "space_group": "P6_3/mmc", "property": "optical response and colour of a metal", "method": {"name": "r²SCAN", "program": "dft", "known_error": "In our tests on 21 metals, its reflectance near 633 nm missed the measured one by 4 percentage points in the median, but by 19 to 28 in copper, TiN and AuAl₂, and in an earlier test by 38 in VN."}, "notes": ["The spectrum is that of independent particles, without local fields or spin–orbit coupling. The free electrons' damping isn't calculated, but taken as 0.1 eV. The transitions between bands are smeared by 0.1 eV, and their lifetimes, which would smooth peaks and dips, are left out.", "A reflectance is a flat surface's at normal incidence, and the colour is that of its mirror reflection in daylight. They and ε are means over polarisations. The film is free-standing and has that mean ε, and the sunlight is AM1.5G. The sphere is far smaller than the wavelength, and a value for a range is a mean over photon energy.", "The lowest plasmon is taken as the first energy at which ε₁ rises through zero with an ε₂ under 2, or under 5 if that zero is sharp. The strongest peak of energy loss can lie far higher. Over 8 eV ε₁ often grazes zero, so the plasmon can be many eV wide, and another zero could have counted. Its energy hasn't been tested against measurement."], "caution": "The crystal's structure or ground state is in some doubt; see the notes after the results.", "structure": {"cell": {"a": 2.98, "c": 23.405}, "sites": [["Al", "2c", "1/3", "2/3", 0.25], ["Ti", "4e", 0, 0, 0.1544], ["Ti", "4f", "1/3", "2/3", 0.0539], ["N", "2a", 0, 0, 0], ["N", "4f", "1/3", "2/3", 0.6052]], "relaxed_in": "r²SCAN", "starting_structure": "a measured one from the Crystallography Open Database"}, "values": {"unscreened_plasma_energy_of_free_electrons_eV": 1.68, "polarisation_of_plasmon_and_onset": "none, as they are those of the mean ε", "lowest_plasmon_eV": 13.58, "interband_onset_eV": null, "reflectance_percent": {"450 nm": 53, "550 nm": 65, "633 nm": 66, "650 nm": 65}, "permittivity_at_633_nm": {"ε1": -10, "ε2": 30}, "interband_ε2": {"0.5 eV": 52, "0.75 eV": 56, "1 eV": 61, "1.25 eV": 34, "1.5 eV": 33, "2 eV": 27, "3 eV": 9.3, "5 eV": 9.6}, "plasmonic_quality_−ε1/ε2_at_633_nm": 0.35, "colour_CIELAB": {"L*": 84, "a*": -1, "b*": 10, "C*": 10}, "sunlight_absorbed_by_an_opaque_piece_percent": 39, "daylight_through_a_10_nm_film_percent": 22, "width_of_hyperbolic_range_eV": 0.0, "absorption_of_a_small_sphere_in_water_um2_per_um3": {"400 to 700 nm": 19, "700 to 1350 nm": 3.7}, "mean_interband_ε2_from_800_to_2500_nm": 47}, "ground_state": {"method": "r²SCAN", "program": "dft", "energy_above_hull_meV_per_atom": 0, "magnetic_order": "none"}, "notes_on_the_results": {"notes": ["The mean ε₁ first rises through zero at 1.24 eV, but with an ε₂ of 35 that is too damped to count as a plasmon. The lowest zero that is sharp, or has little loss, is the plasmon at 13.58 eV.", "Up to 8 eV, the mean ε₂ of the transitions between bands has local peaks of 61 at 0.9 eV and 11 at 5.2 eV. It is already over 1 at 0.3 eV, the lowest energy that is looked at, so no onset is given. A clear window, in which it stays under 1 just above the plasmon, is looked for only where the plasmon lies under 5 eV.", "At 633 nm, by axis, ε is −5.8 + 28i across c and −20 + 34i along c. Depending on the polarisation, it reflects 63% across c and 73% along c, a contrast of 10 points.", "Between 0.5 and 5 eV, a small sphere of it in water absorbs with its most prominent peak at 3.80 eV, where its cross-section for each volume is 50 μm² per μm³ and ε is −0.62 + 5.9i for the polarisation that absorbs most. The sphere's plasmon needs ε₁ near −3.5 and a small ε₂.", "From 5.81 eV to 6.46 eV, ε₁ is negative for one polarisation and positive for another, and that is the widest of several such stretches. But to count as hyperbolic it has to be larger in size than ε₂ in both, and no such range is 0.05 eV wide. Within that stretch it comes nearest at 6.28 eV, where ε is 0.95 + 8.1i across c and −1.5 + 7.3i along c.", "The remaining notes are on the crystal's structure and ground state.", "The ground state's bands, in r²SCAN, touch or overlap only slightly, and that functional can close a real gap."]}, "run_times": {"this_property": ["r²SCAN single point with independent-particle optics (16 atoms, 450 k-points, 99 empty bands): 33 min on 4 vCPUs (AMD EPYC)."]}}